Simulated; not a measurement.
{"formula": "CsSCN", "space_group": "Pnma", "property": "relaxed structure and ground state", "method": {"name": "B3LYP", "program": "dft", "in_general": "The crystal is relaxed with density functional theory in a plane-wave PAW code, using B3LYP, a hybrid functional that was fitted to molecules, with a fifth of exact exchange, with spin. DFT starts from a learned potential's guess (PET-MAD or PET-OMat) where that lies near the starting structure, and from the starting structure too where the guess goes far. A few collinear magnetic orders are tried wherever a moment survives, and the relaxation keeps the starting symmetry unless such an order lowers it. All this is at 0 K, for perfectly ordered crystals, without zero-point energy, spin–orbit coupling, a Hubbard U or long-range dispersion forces. Here r²SCAN relaxes each crystal first and searches its magnetic orders. B3LYP then relaxes it again on a coarser k-mesh, and its energy is corrected to the usual mesh by the change that r²SCAN shows between the two. In HSE06, where we tested it, that leaves an error of about 2 meV per atom in an insulator, and up to 20 in a metal. Where both functionals give a crystal no moments and a gap of over 0.15 eV, and r²SCAN shows that the coarser mesh displaces its structure, that is corrected in the same way."}, "values": {"volume_Å3_per_atom": 34.03, "density_g_per_cm3": 2.33, "formation_energy_eV_per_atom": -0.538, "band_gap_eV": 5.3, "least_direct_gap_eV": 5.3, "magnetic_order": "none"}, "structure": {"cell": {"a": 8.441, "b": 7.331, "c": 8.798}, "sites": [["Cs", "4c", 0.2557, 0.25, 0.0623], ["C", "4c", 0.2829, 0.25, 0.5052], ["N", "4c", 0.3793, 0.25, 0.4096], ["S", "4c", 0.1461, 0.25, 0.6389]], "relaxed_in": "B3LYP", "starting_structure": "a calculated one from the Materials Project", "before_relaxation": {"space_group": "Pnma", "cell": {"a": 8.129, "b": 6.44, "c": 8.51}, "sites": [["Cs", "4c", 0.1805, 0.25, 0.1048], ["C", "4c", 0.1735, 0.25, 0.5589], ["N", "4c", 0.285, 0.25, 0.4678], ["S", "4c", 0.0241, 0.25, 0.6874]]}}, "notes_on_the_results": {"notes": ["Relaxed CsSCN: space group Pnma, 16 atoms in the primitive cell, 34.03 Å³ per atom, 2.33 g/cm³", "Neighbours: Cs has 2 N at 3.19 and 3.23 Å (104° apart), 2 C at 3.71 Å and 4 S (1 at 3.74, 2 at 3.82 and 1 at 3.84 Å) [1 more C at 3.90 Å]. C has 1 N at 1.17 Å, 1 S at 1.65 Å (N–C–S 180°) and 2 Cs at 3.71 Å. N has 1 C at 1.17 Å and 2 Cs at 3.19 and 3.23 Å. S has 1 C at 1.65 Å and 4 Cs (1 at 3.74, 2 at 3.82 and 1 at 3.84 Å).", "Formation energy: −0.538 eV per atom, from bcc Cs (space group Im-3m), graphite (space group P6_3/mmc), N₂ molecules and orthorhombic S₈ (space group Fddd).", "Magnetism: no moments.", "r²SCAN had relaxed the crystal to 26.71 Å³ per atom.", "Band gap (B3LYP): 5.30 eV, direct, at Γ. On this structure r²SCAN's gap is 4.47 eV, and direct."]}, "run_times": {"this_calculation": ["r²SCAN single point, 4 runs (16 atoms): from 6 s (8 k-points) to 16 s (24 k-points, spin-polarised) on 4 vCPUs (Intel Xeon), summing to 47 s.", "r²SCAN relaxation (16 atoms, 24 k-points, 5 steps): 12 s on 4 vCPUs (Intel Xeon).", "B3LYP relaxation, 2 runs (16 atoms, 8 k-points): 22 s (2 steps) and 54 s (14 steps) on 16 vCPUs.", "r²SCAN single point with band energies (16 atoms, 16 k-points, bands at 39 k-points): 6 s on 16 vCPUs (AMD EPYC).", "r²SCAN single point with band energies (16 atoms, 16 k-points, bands at 4 k-points): 11 s on 4 vCPUs (Intel Xeon).", "B3LYP single point (16 atoms, 3×3×3 k-mesh): 17 s on 16 vCPUs (Intel Xeon).", "Together these used 31 vCPU-minutes."]}}